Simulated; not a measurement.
{"formula": "YBiWO6", "space_group": "P-31c", "property": "Bader charges", "method": {"name": "r²SCAN, with Bader's analysis of the density", "program": "our DFT code", "known_error": "In our tests on over 100 crystals, our DFT code's and VASP's mean charges of an element differed by 0.01 e in the median, and by about 0.3 e at most, in perchlorates, where our DFT code's match a calculation with all the electrons."}, "notes": ["A Bader charge is not an oxidation state: in a salt it's usually smaller, and in an alloy it also counts how the atoms share the space.", "Our own script averages the atoms' charges, and gives any maximum of the density on a bond between two like atoms of a non-metal or metalloid to those atoms.", "The values leave out spin–orbit coupling.", "The remaining notes are on the crystal's structure and ground state.", "The gap in r²SCAN is typically 20 to 30% too narrow, by our tests.", "With spin–orbit coupling a gap in r²SCAN is usually too narrow, so it needn't be nearer the real one than the gap without."], "structure": {"cell": {"a": 5.549, "c": 9.505}, "sites": [["Y", "2c", "1/3", "2/3", 0.25], ["Bi", "2b", 0, 0, 0], ["W", "2d", "2/3", "1/3", 0.25], ["O", "12i", 0.0432, 0.3802, 0.6372]], "relaxed_in": "r²SCAN", "starting_structure": "a calculated one from the Alexandria database"}, "values": {"mean_charges_e": {"Y": 2.25, "Bi": 2.08, "W": 3.12, "O": -1.24}, "mean_basin_volumes_Å3": {"Y": 12.6, "Bi": 18.3, "W": 8.7, "O": 14.5}}, "ground_state": {"method": "r²SCAN", "program": "our DFT code", "energy_above_hull_meV_per_atom": 118, "magnetic_order": "none"}, "run_times": {"this_property": ["Our DFT code, r²SCAN single point with Bader charges (18 atoms, 196 k-points): 22 s on 4 vCPUs (AMD EPYC)."]}}